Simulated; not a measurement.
{"formula": "Ba2RhPd3Sn4", "space_group": "P-4m2", "property": "Mössbauer parameters", "of": {"nucleus": "119Sn"}, "method": {"name": "r²SCAN", "program": "dft", "known_error": "In our tests its isomer shifts missed 27 measured ones by 0.12 mm/s on average, and its splittings were typically a quarter off, and too large for tin(II)."}, "notes": ["The parameters are for atoms at rest. Velocities are for the γ ray of 23.87 keV. The splitting has the sign of eQVzz, for the excited level's tabulated quadrupole moment Q of −132 mb (Stone, IAEA, INDC(NDS)-0833, 2021). A site's number counts its element's sites in the structure's order.", "The isomer shift is against CaSnO₃ or SnO₂, from the density at the nucleus by a straight line that is fitted to the measured shifts of 27 sites. How well it ranks similar crystals hasn't been tested.", "Spin–orbit coupling is left out, which can move the gradients at and beside Sn. In our tests it moved some heavy elements' by next to nothing, and Bi's in Bi₂Se₃ by over half."], "values": {"sites": {"Sn1": {"isomer_shift_mm_per_s": 1.99, "quadrupole_splitting_mm_per_s": 1.22, "Vzz_1e21_V_per_m2": -14.7, "asymmetry": 0, "Vzz_axis": "along c"}, "Sn2": {"isomer_shift_mm_per_s": 2.0, "quadrupole_splitting_mm_per_s": 1.25, "Vzz_1e21_V_per_m2": -15.1, "asymmetry": 0, "Vzz_axis": "along c"}, "Sn3": {"isomer_shift_mm_per_s": 1.86, "quadrupole_splitting_mm_per_s": -0.32, "Vzz_1e21_V_per_m2": 3.89, "asymmetry": 0.19, "Vzz_axis": "at right angles to c"}}, "mean_isomer_shift_mm_per_s": 1.93}, "structure": {"cell": {"a": 4.719, "c": 10.89}, "sites": [["Ba", "2g", 0, 0.5, 0.2454], ["Rh", "1a", 0, 0, 0], ["Pd", "1b", 0.5, 0.5, 0], ["Pd", "2g", 0, 0.5, 0.6298], ["Sn", "1c", 0.5, 0.5, 0.5], ["Sn", "1d", 0, 0, 0.5], ["Sn", "2g", 0, 0.5, 0.8852]], "relaxed_in": "r²SCAN", "starting_structure": "a calculated one from the Alexandria database"}, "ground_state": {"method": "r²SCAN", "program": "dft", "energy_above_hull_meV_per_atom": 13, "magnetic_order": "none"}, "notes_on_the_results": {"notes": ["By Löwdin's projections, Sn1's valence shell holds 1.41 s and 2.65 p electrons, of which the p orbital along the axis of Vzz holds 1.01 electrons, and the two across it 0.82 each on average; Sn2's valence shell holds 1.42 s and 2.65 p electrons, of which the p orbital along the axis of Vzz holds 1.01 electrons, and the two across it 0.82 each on average; Sn3's valence shell holds 1.38 s and 2.70 p electrons, of which the p orbital along the axis of Vzz holds 0.89 electrons, and the two across it 0.91 each on average. These counts move charge from anions to cations, so they compare only between sites with like neighbours, and to about 0.03 electron. In our tests an imbalance of under 0.2 electron followed the gradient poorly. In a few test crystals an s electron was worth about +3.6 mm/s of shift, and a p electron −0.4."]}, "run_times": {"this_property": ["r²SCAN single point with electric field gradients, 2 runs (10 atoms): 18 s (768 k-points) and 30 s (1,620 k-points) on 16 vCPUs (AMD EPYC).", "r²SCAN single point (10 atoms, 384 k-points): 55 s on 4 vCPUs (AMD EPYC).", "Together these used 16 vCPU-minutes."]}}